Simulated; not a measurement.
{"formula": "BaSr2Ca6", "space_group": "P4_2/mnm", "property": "orbital make-up of the electronic states", "method": {"name": "r²SCAN, with Löwdin's projections of the states", "program": "our DFT code", "known_error": "In our tests on 61 crystals, our DFT code and VASP agreed within 0.05 eV on a centre and 1 point on a share nine times in ten, but another choice of orbitals often changes a share by 10 to 60% of itself, and typically moves a centre by 0.1 eV, or by 0.3 for an early metal's d and 0.7 for a metal's p."}, "notes": ["Our DFT code projects the states on free atoms' orbitals, made orthogonal by Löwdin's method, and our own script averages over energy, so counts and shares are approximate.", "A shell's centre is the mean energy of the middle 80% of its filled states, over all its element's atoms, and its marks are the means around their 10% and 90% points. Its count includes its share of the bonds, so a formally empty shell has one too.", "Energies are from the Fermi level, and states are counted down to −17 eV. A shell may have gaps between its marks, so its centre is a mean and needn't be a level. Weight in a distant band can pull a mark far out, and the centre too.", "Densities of states are of both spins, and are converged to about 5%, except beside narrow peaks and in dips. Those at the Fermi level are averaged over about 0.1 eV, so beside a steep edge they take in its tail.", "The rest of the states lies in shells that aren't named, such as most elements' outer s, or in no orbital, as between the atoms. Most metals' empty p shells aren't projected on, so their neighbours' counts and shares take in part of that weight.", "The empty d shells of Ba, Sr and Ca are projected on for the shares, and not for the counts.", "The d shells of Ba, Sr and Ca are wide enough to take in part of the neighbours' states, so their weight at the Fermi level can be too high.", "These states are calculated without spin–orbit coupling, which would split Ba 5p."], "structure": {"cell": {"a": 12.182, "c": 5.867}, "sites": [["Ba", "2a", 0, 0, 0], ["Sr", "4f", 0.3296, 0.3296, 0], ["Ca", "4g", 0.3276, 0.6724, 0], ["Ca", "8i", 0.0014, 0.6588, 0]], "relaxed_in": "r²SCAN", "starting_structure": "a calculated one from the Alexandria database"}, "values": {"filled_shells": {"Ba 5p": {"electrons_per_atom": 6.0, "centre_eV": -14.46, "lower_mark_eV": -14.5, "upper_mark_eV": -14.4}}, "states_at_the_fermi_level_per_eV_per_atom": 1.31, "mean_states_per_eV_per_atom_in_ranges_from_the_fermi_level": {"−1.5 to 0 eV": 0.83, "−0.3 to 0 eV": 1.13, "0 to 0.3 eV": 1.23, "0 to 1.5 eV": 1.73}, "shares_at_the_fermi_level_percent": {"Ca 3d": 38, "Sr 4d": 20, "Ba 5d": 13, "the rest": 29}, "states_at_the_fermi_level_per_eV_per_atom_of_its_element": {"Ba 5d": 1.53, "Sr 4d": 1.18, "Ca 3d": 0.74}}, "ground_state": {"method": "r²SCAN", "program": "our DFT code", "energy_above_hull_meV_per_atom": 32, "magnetic_order": "none"}, "notes_on_the_results": {"notes": ["Within 1.5 eV of the Fermi level the density of states, per eV and atom and averaged over about 0.1 eV, is highest (2.22) at +0.70 eV. Within 1.5 eV of the Fermi level it is lowest (0.57) at −1.45 eV."]}, "run_times": {"this_property": ["Our DFT code, r²SCAN single point with density of states, 2 runs (18 atoms, 54 k-points, 396-point k-mesh for the density of states): 62 to 68 s each on 16 vCPUs (AMD EPYC).", "Of these, the runs added for the analysis of the shells (methods run: r²SCAN) used 18 vCPU-minutes.", "Of these, the runs added for the analysis of the Fermi level (methods run: r²SCAN) used 17 vCPU-minutes.", "A calculation may also rest on runs that weren't added for it."]}}